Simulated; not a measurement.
{"formula": "Lu2Ti2O7", "space_group": "Fd-3m", "property": "barrier to an ion's migration", "of": {"ion": "Lu", "charge": 3, "mechanism": "vacancy", "path": "the easiest"}, "method": {"name": "HSE06 in a supercell, on paths from nudged elastic bands in the learned potential PET-MAD", "program": "The DFT code, with UPET 0.3.1 and ASE 3.30 for the paths", "known_error": "In our tests on 21 barriers of charged defects in insulators, nearly all of them vacancies, HSE06 missed the measured one by 0.16 eV on average and was too low in 17, where r²SCAN missed by 0.13 eV; none of those had a charge of over 2, for which supercells err more."}, "notes": ["The barrier is the least energy, above the lowest form of one isolated vacancy, at which the hops that were found join into an endless path. The energy to make the vacancy, its binding to other defects, and zero-point motion are left out.", "The potential's own figures and the size corrections come from structures that the learned potential PET-MAD relaxed and DFT didn't. The potential was trained on r²SCAN, and has no notion of charge.", "Each energy has its own size correction, for the strain between the defect and its periodic copies, which the potential finds in a cell of 176 atoms. By a sum over point charges, the charge's interaction with its copies makes the barrier too high by about 1.0 eV divided by the static permittivity, which wasn't calculated.", "HSE06 samples the supercell's whole zone with one special k-point.", "The search follows a limited number of forms and hops, and can miss a lower path.", "Fixed settings of the search for hops, unless a run says otherwise: BFGS relaxes the defect's forms to 0.015 eV/Å or for 150 steps, whichever comes first. Each hop is first relaxed halfway along, in up to 5 of the roomiest ways past the atoms in between. Only hops that may bear on a barrier, and a few more, get a band, by one of those ways. Another way gets one only if its middle lies below that band's top, so a lower way can be missed. A band starts with 5 to 9 images between its ends, and has springs of 1 eV/Å² and the improved tangent. FIRE moves it to 0.3 eV/Å or for 25 steps, and then, with its top image climbing and looser limits for the others, to 0.04 eV/Å or for 80 steps. A band that passes a resting place is split there. A top image that hasn't settled is then moved on its own, by BFGS. A hop is given up if its ends relax to other places, if over 0.12 eV/Å is left on its top image, or if an atom jumps over 2.2 Å between images. In a larger cell BFGS relaxes each form and saddle to 0.01 eV/Å or for 110 steps, with a saddle kept from moving along its band. Any band still running 120 minutes into the search is stopped, and so is any relaxation at 180 minutes.", "Fixed settings of DFT's correction of a hop: it takes up to 10 quasi-Newton steps, which start from the potential's force constants and move no atom over 0.2 Å. They end once the next is predicted to change the energy by under 0.02 eV, or 0.06 after the last that is allowed, and that change is added. A saddle whose first forces reach 0.15 eV/Å (rms) is also tested by a step off it, if any step is left. HSE06 takes its own such steps after the semilocal functional's, from that one's geometry and force constants wherever it has settled the cell.", "The remaining notes are on the crystal's structure and ground state.", "A real form can lie above another if it is made at high pressure or temperature. DFT can also misrank two forms, as r²SCAN puts rutile above anatase, and hcp Co above bcc.", "In a wide-gap oxide of Ti, V, Nb, Ta, Mo or W, the gap in r²SCAN is typically 0 to 15% below the measured edge of absorption, by our tests."], "structure": {"origin_choice": 2, "cell": {"a": 9.999}, "sites": [["Lu", "16c", 0, 0, 0], ["Ti", "16d", 0.5, 0.5, 0.5], ["O", "8a", 0.125, 0.125, 0.125], ["O", "48f", 0.4179, 0.125, 0.125]], "relaxed_in": "r²SCAN", "starting_structure": "a calculated one from the Materials Project"}, "values": {"barrier_eV": 2.04, "path_crosses_the_crystal": "in all three directions", "hops_calculated_in_DFT": [{"between": "two Lu sites", "length_Å": 3.54, "direction": "along ⟨110⟩", "saddle_above_the_lowest_form_eV": 2.04}], "neighbours_of_the_moving_ion": {"at_the_limiting_saddle": "5 O at 2.04 to 2.25 Å and 3 Ti at 2.82 to 3.18 Å", "nearest_other_atom_there": "O at 3.05 Å", "nearest_O_there_had_they_not_moved": "1.62 to 2.87 Å", "nearest_O_when_it_is_on_its_lattice_site": "8 at 2.16 to 2.44 Å"}, "size_correction_in_the_barrier_eV": 0.12, "by_the_learned_potential_alone": {"barrier_eV": 1.93, "energies_along_the_limiting_hop_without_size_correction_eV": [0.0, 0.14, 0.57, 1.68, 1.81, 1.76, 0.99, 0.14, 0.0], "limiting_hop_bows_by_Å": 0.9}}, "ground_state": {"method": "r²SCAN", "program": "dft", "energy_above_hull_meV_per_atom": 19, "magnetic_order": "none"}, "notes_on_the_results": {"notes": ["The supercell has 88 atoms and repeats every 10.0 Å, with the crystal's lattice held. The vacancy is made by removing Lu³⁺, against a uniform background charge, so no polaron goes with it. A real vacancy may take a lower charge than that. The lattice is r²SCAN's, and HSE06's own could give another barrier. The potential has no notion of charge, so its own energies may be those of another charge.", "For comparison, r²SCAN by the DFT code puts the limiting saddle 1.97 eV above the same form of the vacancy, with the same correction for the cell's size, where HSE06 has 2.04.", "On the vacancy as r²SCAN had relaxed it, HSE06 found forces of 0.14 eV/Å (rms), and took 2 steps, which moved atoms by up to 0.06 Å. On the saddle as r²SCAN had relaxed it, HSE06 found forces of 0.15 eV/Å (rms), and took 1 step, which moved atoms by up to 0.08 Å.", "In the supercell the potential has 1.81 eV for the saddle that limits its own easiest path, and on the same structures, with no atom moved, a second potential, PET-OMat, has 1.64 eV.", "The remaining notes are on the crystal's structure and ground state.", "The crystal lies 19 meV per atom above another structure of this formula, one built by analogy with a form of Tb₂Ti₂O₇, in space group P2_1."]}, "run_times": {"this_property": ["HSE06 single point, 6 runs: from 11 s (22 atoms, 16 k-points) to 74 s (87 atoms, 1 k-point, charged cell) on 16 vCPUs (AMD EPYC), summing to 6.0 min.", "r²SCAN single point, 5 runs: from 6 s (22 atoms, 16 k-points) to 42 s (87 atoms, 1 k-point, charged cell) on 4 vCPUs (AMD EPYC), summing to 2.7 min.", "The learned potential PET-MAD, relaxations and nudged elastic bands for a vacancy's hops, then single points of the smaller cell in PET-OMat (87 atoms, at least 1 path, minima and saddles relaxed again with 175 atoms): 4.0 min on 16 vCPUs (AMD EPYC).", "The learned potential PET-MAD, finite-difference Hessian to precondition DFT's steps, 2 runs (87 atoms): 82 to 83 s each on 4 vCPUs (Intel Xeon).", "Together these used 3.0 vCPU-hours."]}}